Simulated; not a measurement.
{"formula": "V2O5", "space_group": "Pmmn", "property": "band gap under pressure", "method": {"name": "r²SCAN+rVV10, from cells of slightly less and more volume with the shape and atoms relaxed, at 0 K", "program": "dft", "known_error": "In our tests of r²SCAN on nine mostly stiff crystals without moments, the gap's dE/d ln V was on average 1.0 eV from the measured one and its dE/dP 7 meV per GPa, though a soft crystal's error per GPa can be many times that."}, "notes": ["The remaining notes are on the crystal's structure and ground state.", "A real form can lie above another if it is made at high pressure or temperature. DFT can also misrank two forms, as r²SCAN puts rutile above anatase, and hcp Co above bcc.", "In our tests on thirteen oxides of pentavalent V, the gap in r²SCAN was from 13% narrower than the measured one to 30% wider, and more often wider."], "caution": "The crystal's structure or ground state is in some doubt; see the notes after the results.", "structure": {"origin_choice": 2, "cell": {"a": 3.535, "b": 11.563, "c": 4.222}, "sites": [["V", "4e", 0.25, 0.1018, 0.1119], ["O", "2a", 0.25, 0.25, 1.0065], ["O", "4e", 0.25, 0.1032, 0.4853], ["O", "4e", 0.25, 0.5687, 0.9962]], "relaxed_in": "r²SCAN+rVV10", "starting_structure": "a measured one from the Crystallography Open Database"}, "values": {"gap_slope_with_pressure_meV_per_GPa": -92.1, "gap_slope_with_log_volume_eV": 4.4, "least_direct_gap_slope_with_log_volume_eV": 2.4, "hydrostatic_bulk_modulus_GPa": 47.8}, "measured": ["Measured: bulk modulus 50 GPa."], "ground_state": {"method": "r²SCAN+rVV10", "program": "dft", "energy_above_hull_meV_per_atom": 13, "band_gap_eV": 2.05, "magnetic_order": "none"}, "notes_on_the_results": {"notes": ["With 2% less and more volume (steps of 0.02 in ln V), and the shape and atoms relaxed, the pressure changes by +1.08 and −0.83 GPa, which is a bulk modulus of 47.8 GPa. Each 1% of volume changes a by 0.06%, b by −0.08% and c by 1.03%.", "The r²SCAN+rVV10 gap changes by −92 meV when squeezed and by +84 meV when stretched, so dE/d ln V is 4.40 eV and dE/dP is −92.1 meV per GPa.", "The least direct gap changes by −45 meV when squeezed and by +51 meV when stretched, so its dE/d ln V is 2.40 eV and its dE/dP is −50.2 meV per GPa.", "The remaining notes are on the crystal's structure and ground state.", "The crystal lies 13 meV per atom above another structure of this formula, one from our own calculations in space group P4/n."]}, "run_times": {"this_property": ["r²SCAN+rVV10 relaxation in a fixed cell, 6 runs (14 atoms, 224 k-points): from 6 s (1 step) to 26 s (7 steps) on 16 vCPUs, summing to 1.8 min.", "r²SCAN+rVV10 single point with band energies, 3 runs (14 atoms, 48 k-points): from 8 s (bands at 46 k-points) to 9 s (bands at 44 k-points) on 4 vCPUs (AMD EPYC), summing to 25 s.", "Together these used 31 vCPU-minutes."]}}